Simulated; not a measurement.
{"formula": "CoAs3", "space_group": "Im-3", "property": "the optical frequencies, with the atoms that move in each", "method": {"name": "lattice dynamics at Γ, starting from the crystal as relaxed in rVV10", "program": "VASP 6.6.1", "run_in": "rVV10", "as_run": ["VASP calculated the vibrations at Γ from displacements in rVV10, for the relaxed crystal."], "in_general": "The harmonic frequencies at the zone centre of the primitive cell are calculated in the ground state's own method and magnetic order, for a metal or an insulator. They leave out the longitudinal shift, anharmonicity and the rest of the zone, so they can't show that a crystal is stable. Against 15 or more crystals' measurements, r²SCAN's and HSE06's highest frequency was typically 2 or 3% off, more if soft. Our DFT code gives the force constants, or VASP the forces on displaced atoms, from which our own scripts take them. The scripts impose the crystal's symmetry and the acoustic sum rule, and find the modes."}, "notes": ["VASP calculated the vibrations at Γ from displacements in rVV10, for the relaxed crystal."], "values": {"lowest_optical_vibration_at_Γ_in_cm⁻¹": 111, "highest_vibration_at_Γ_without_the_longitudinal_shift_in_cm⁻¹": 293}, "structure": {"cell": {"a": 8.367}, "sites": [["Co", "8c", 0.25, 0.25, 0.25], ["As", "24g", 0, 0.1511, 0.3409]], "relaxed_in": "rVV10", "starting_structure": "a measured one from the Crystallography Open Database"}, "notes_on_the_results": {"notes": ["Optical vibrations at Γ in cm⁻¹, each with the element that has the largest share of its kinetic energy: 111 (×3, 97% As), 115 (×3, 100% As), 151 (63% As), 152 (×3, 85% As), 157 (×3, 100% As), 170 (×2, 60% As), 175 (×2, 100% As), 188 (×3, 90% As), 194 (100% As), 200 (×3, 100% As), 223 (×3, 61% As), 236 (×3, 100% As), 238 (100% As), 246 (×2, 100% As), 264 (×3, 78% Co), 273 (63% Co), 280 (×3, 60% Co), 286 (×2, 60% Co), 293 (×3, 74% Co).", "Each element's frequency in cm⁻¹, if one of its atoms moved in every primitive cell, all in step, with the other atoms held, as a root mean square over sites and directions: Co 250 and As 191. The root mean square of all the frequencies at Γ, with the three acoustic ones as zero, is 207 cm⁻¹."]}, "run_times": {"this_calculation": ["VASP, rVV10 forces in one displaced cell for Γ phonons, 6 runs (16 atoms, 7×7×7 k-mesh): 19 to 39 min each on 16 vCPUs, summing to 2.6 h."]}}